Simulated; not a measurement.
{"property": "core-level binding energies and their shifts (XPS)", "surface": "bare β-Ga₂O₃(010)", "species": "Hhfac (hexafluoroacetylacetone (enol)), adsorbed whole. 1 of its C is bonded to 1 O of the surface; 2 of its O are each bonded to 1 Ga of the surface. Within the slab 2 Ga–O bonds opened and 2 Ga–O bonds formed.", "structure_from": "r²SCAN+rVV10 in our DFT code relaxed it, after a search with a learned potential. It's the lowest structure found in which the adsorbate stays whole, but the search also met a lower product of a reaction. In that functional it lies at -2.53 eV from the clean slab and the free adsorbate.", "series": ["Core levels after adsorption of Hhfac on bare oxides, changing the oxide", "Core levels after adsorption of Hhfac on β-Ga₂O₃(010), changing how the surface is ended"], "slab": "The slab was cut from the bulk crystal, with 6 planes, of which the lowest 2 are held. Its back is bare and relaxed. Here its cell has 48 Ga, 74 O, 5 C, 6 F and 2 H in all, on 1.37 nm², which makes 0.73 of the added species per nm². The clean face is metastable, as a rearranged form of a slab of 120 atoms lies about 1.2 eV lower in r²SCAN+rVV10.", "definition": "A binding energy is the energy that takes one electron out of that atom's core shell, with the other electrons relaxed and the nuclei held, as in the main line of an X-ray photoelectron spectrum (XPS). It counts from the clean face's vacuum level, with the substrate's own lines held where they are on the clean face, as spectra are aligned in practice. A measured spectrum counts from the sample's Fermi level, and so lies several eV lower, so it's the distances between the lines here, the substrate's included, that compare with one. A shift is this line less the other, so that a positive one is a higher binding energy. Its initial-state part is the change in the depth of the shell's Kohn–Sham level without a hole, and its final-state part is the rest, which is negative where the hole is better screened. Satellites, multiplets and vibrations are left out.", "method": "Plane-wave PAW DFT in VASP 6.6.1, in r²SCAN, HSE06 and PBEsol, all on that one structure, with a cutoff of 450 eV, real-space projectors, Gaussian smearing of 0.05 eV, the Γ point, and the Coulomb kernel cut off across the vacuum. The PAW files are Ga_d, O, C, F and H. Each energy is the difference of two self-consistent total energies, with and without the hole (ΔSCF). The hole is spherical and has no spin, and the rest of the core is frozen. The runs have no spin. The electron leaves the slab. Our own classical correction turns the thin slab, with a hole in every cell, into a thick solid with one hole. It treats the hole as a charge in a layered dielectric (after Komsa and Pasquarello, Phys. Rev. Lett. 110, 095505, 2013), whose permittivity is the slab's own answer to a field in r²SCAN. With a hole the bands' fillings are held, with few or no empty bands, so VASP's warnings of too few bands and of their order are expected. The energy is minimised until a step gains under 3 meV, or for at most 16 steps (twice, if those still gain over 30), in PBEsol from the ground state's orbitals, and then in each other functional from the last one's. That aims at the state which grows out of the ground state, though where the hole pulls an empty level down, electrons can drift into it. Charges are Bader's, from critic2, and count the hole's own. They're only a rough guide to a shift, since a hole makes its atom's basin swell, and the border between two atoms of one element moves easily. So a species' gain of Bader electrons overstates what the hole draws from the slab, most of all where its atom is bonded to the surface. A bond here is a distance within about 0.4 Å of the sum of two covalent radii.", "scale": "The calculation gives only differences, so each functional is made to match one measured line of each element, which no shift depends on: O 1s at 539.9 eV in H2O gas (as given by Ozaki et al., 2016); C 1s at 290.84 eV in CH4 gas (as given by Wang and Chong, 2025); F 1s at 694.31 eV in HF gas (as given by Beach, 1985); Ga 2p3/2 at 1116.4 eV from the Fermi level in gallium (as given by the X-Ray Data Booklet), with HSE06 made to match r²SCAN on GaMe3 gas instead. ", "known_errors": "Our lab check was on OH, water and small molecules on oxides, half of them on TiO₂. r²SCAN missed 14 measured shifts between two lines of one element in one sample by 0.30 eV on average, or 11% of their mean size (HSE06 by 0.31 eV and PBEsol by 0.29 eV), and by 1.1 at most, and had the right sign in 14 of the 14 of 0.2 eV or more. It missed 4 distances between lines of unlike elements by 0.34 eV on average, or 0.16% (HSE06 by 0.26 eV and PBEsol by 0.53 eV), and by 0.5 at most. That met our own marks. It had no case like this one, with such a species on this sort of substrate, so these values' errors may be larger. The scale of Ga is set in a metallic crystal, and carries over to other materials less well. On such scales r²SCAN's binding energies of gases were off from measurements by -0.1 to +0.1 eV for Sn, -1.2 to -0.3 eV for Ti, -1.1 to -0.3 eV for Cr, +0.3 to +0.4 eV for Fe and +0.2 to +0.9 eV for Co (at most 0.3%), and no other element was tested. A distance between such a line and another element's has that error too, and shifts between like compounds should be surer. On the molecules by which we chose the PAW files, r²SCAN's shifts differed on average from those of all-electron PySCF, whose whole core relaxes, by 0.03 eV for O (2%; 8 molecules; 0.05 eV in the final-state part alone), 0.05 eV for C (1%; 10 molecules; 0.03 eV in the final-state part alone), 0.03 eV for F (3%; 8 molecules; 0.01 eV in the final-state part alone) and 0.04 eV for Ga (2%; 4 molecules; 0.29 eV in the final-state part alone). In tests on a few insulators and semiconductors, a line moved by 0.03 eV on average and 0.16 at most with the holes twice as far apart, at the same coverage (21 holes, in PBEsol); by 0.03 eV on average and 0.10 at most with a thicker slab (9 holes, in PBEsol); by 0.01 eV on average and 0.08 at most with a finer k-mesh (15 holes, in PBEsol); by 0.03 eV on average and 0.13 at most with a cutoff of 600 eV and exact projectors (9 holes, in r²SCAN). Between our thin slabs of one compound, the distance of the substrate's own lines from each other varies by up to about 0.4 eV (0.7 in SrTiO₃). No shift of a surface species from a free molecule was checked against measurements, and such a one also has the error of the face's vacuum level. The lines are for this coverage, and include the field of the species in the other cells. In three PBEsol tests outside metals, a quarter of the coverage moved a line by 0.14 to 0.37 eV, or 14 to 27% of the species' change to the vacuum level. A line also depends on its structure: bonds 0.02 Å shorter moved one molecule's Hf 4f by 0.22 eV.", "not_calculated": "The lines of 1 further sort of atom in or beside the species.", "substrate": {"about": "Its own lines are of a hole on one atom near the clean slab's middle, which is only 4 Å under its outermost atoms, moved by their initial-state shifts to the mean of that element's atoms there.", "binding_energy_eV": {"Ga 2p3/2": {"r²SCAN": 1123.11, "HSE06": 1123.21, "PBEsol": 1122.89}, "O 1s": {"r²SCAN": 536.34, "HSE06": 536.29, "PBEsol": 536.42}}, "standard_deviation_of_those_atoms'_levels_in_r²SCAN_eV": {"Ga": 0.11, "O": 0.21}, "electronic_permittivity_in_the_slab's_middle_in_r²SCAN": 3.9, "change_of_the_vacuum_level_from_the_clean_face's_in_r²SCAN_eV": -0.2}, "lines": [{"line": "O 1s", "atom": "O1", "which_is": "O in Hhfac, bonded to C, and to Ga of the surface", "atoms_like_it_with_itself": 1, "bond_lengths_ang": {"C": [1.43], "surface Ga": [1.85]}, "hydrogen_bonds": ["accepted from O, 1.37 Å from the H"], "height_over_the_clean_face's_outermost_heavy_atom_ang": 1.6, "binding_energy_eV": {"r²SCAN": 538.35, "HSE06": 538.36, "PBEsol": 538.4}, "shifts": [{"from": "the substrate's own line", "eV": {"r²SCAN": 2.01, "HSE06": 2.07, "PBEsol": 1.98}, "initial-state_part_in_r²SCAN_eV": 1.4, "final-state_part_in_r²SCAN_eV": 0.61}, {"from": "free Hhfac's O bonded to C", "eV": {"HSE06": -0.55, "PBEsol": -0.54}, "initial-state_part_in_r²SCAN_eV": 0.58, "final-state_part_in_r²SCAN_eV": -1.14}], "in_r²SCAN": {"bader_charge_without_and_with_the_hole_e": [-1.18, -0.69], "species'_gain_of_bader_electrons_with_the_hole": 0.32, "correction_for_the_hole's_images_already_included_eV": 2.42}}, {"line": "C 1s", "atom": "C2", "which_is": "C in Hhfac, bonded to O and 2 C, and to O of the surface", "atoms_like_it_with_itself": 1, "bond_lengths_ang": {"O": [1.43], "C": [1.51, 1.55], "surface O": [1.38]}, "height_over_the_clean_face's_outermost_heavy_atom_ang": 1.6, "binding_energy_eV": {"r²SCAN": 294.55, "HSE06": 294.72, "PBEsol": 294.46}, "shifts": [{"from": "free Hhfac's C bonded to O and 2 C (the one at 294.47 eV in r²SCAN, 1.23, 1.43 and 1.54 Å from its heavy neighbours)", "eV": {"r²SCAN": 0.09, "HSE06": -0.01, "PBEsol": 0.1}, "initial-state_part_in_r²SCAN_eV": 1.21, "final-state_part_in_r²SCAN_eV": -1.12}], "in_r²SCAN": {"bader_charge_without_and_with_the_hole_e": [1.17, 0.02], "species'_gain_of_bader_electrons_with_the_hole": 0.69, "correction_for_the_hole's_images_already_included_eV": 2.46}}, {"line": "F 1s", "atom": "F3", "which_is": "F in Hhfac, bonded to C", "atoms_like_it_with_itself": 3, "bond_lengths_ang": {"C": [1.33]}, "height_over_the_clean_face's_outermost_heavy_atom_ang": 3.8, "binding_energy_eV": {"r²SCAN": 693.78, "HSE06": 693.81, "PBEsol": 693.72}, "shifts": [{"from": "free Hhfac's F bonded to C (the mean of 3 such atoms, at 694.42 eV in r²SCAN)", "eV": {"r²SCAN": -0.63, "HSE06": -0.67, "PBEsol": -0.65}, "initial-state_part_in_r²SCAN_eV": 0.18, "final-state_part_in_r²SCAN_eV": -0.81}], "in_r²SCAN": {"bader_charge_without_and_with_the_hole_e": [-0.67, 0.07], "species'_gain_of_bader_electrons_with_the_hole": 0.18, "range_of_the_like_atoms'_initial-state_shifts_from_this_one_eV": [-0.02, 0.04], "correction_for_the_hole's_images_already_included_eV": 2.72}}, {"line": "F 1s", "atom": "F4", "which_is": "F in Hhfac, bonded to C", "atoms_like_it_with_itself": 3, "bond_lengths_ang": {"C": [1.32]}, "height_over_the_clean_face's_outermost_heavy_atom_ang": 3.2, "binding_energy_eV": {"r²SCAN": 694.49, "HSE06": 694.54, "PBEsol": 694.4}, "shifts": [{"from": "free Hhfac's F bonded to C (the mean of 3 such atoms, at 694.56 eV in r²SCAN, which lie from 694.52 to 694.63)", "eV": {"r²SCAN": -0.06, "HSE06": -0.05, "PBEsol": -0.12}, "initial-state_part_in_r²SCAN_eV": 0.78, "final-state_part_in_r²SCAN_eV": -0.84}], "in_r²SCAN": {"bader_charge_without_and_with_the_hole_e": [-0.66, 0.07], "species'_gain_of_bader_electrons_with_the_hole": 0.14, "range_of_the_like_atoms'_initial-state_shifts_from_this_one_eV": [-0.16, 0.14], "correction_for_the_hole's_images_already_included_eV": 2.67}}, {"line": "O 1s", "atom": "O5", "which_is": "O in Hhfac, bonded to H and C, and to Ga of the surface", "atoms_like_it_with_itself": 1, "bond_lengths_ang": {"H": [1.07], "C": [1.37], "surface Ga": [2.02]}, "hydrogen_bonds": ["donated to O, 1.37 Å from the H"], "height_over_the_clean_face's_outermost_heavy_atom_ang": 1.6, "binding_energy_eV": {"r²SCAN": 539.51, "HSE06": 539.52, "PBEsol": 539.47}, "shifts": [{"from": "the substrate's own line", "eV": {"r²SCAN": 3.17, "HSE06": 3.23, "PBEsol": 3.05}, "initial-state_part_in_r²SCAN_eV": 2.3, "final-state_part_in_r²SCAN_eV": 0.87}, {"from": "free Hhfac's O bonded to H and C", "eV": {"r²SCAN": -0.92, "HSE06": -0.9, "PBEsol": -0.93}, "initial-state_part_in_r²SCAN_eV": 0.47, "final-state_part_in_r²SCAN_eV": -1.39}], "in_r²SCAN": {"bader_charge_without_and_with_the_hole_e": [-1.25, -0.74], "species'_gain_of_bader_electrons_with_the_hole": 0.24, "correction_for_the_hole's_images_already_included_eV": 2.45}}, {"line": "C 1s", "atom": "C6", "which_is": "C in Hhfac, bonded to 2 C and O", "atoms_like_it_with_itself": 1, "bond_lengths_ang": {"C": [1.33, 1.5], "O": [1.37]}, "height_over_the_clean_face's_outermost_heavy_atom_ang": 2.2, "binding_energy_eV": {"r²SCAN": 292.97, "HSE06": 293.11, "PBEsol": 292.92}, "shifts": [{"from": "free Hhfac's C bonded to O and 2 C (the one at 294.33 eV in r²SCAN, 1.31, 1.36 and 1.52 Å from its heavy neighbours)", "eV": {"r²SCAN": -1.36, "HSE06": -1.37, "PBEsol": -1.34}, "initial-state_part_in_r²SCAN_eV": -0.22, "final-state_part_in_r²SCAN_eV": -1.14}], "in_r²SCAN": {"bader_charge_without_and_with_the_hole_e": [0.38], "species'_gain_of_bader_electrons_with_the_hole": 0.26, "correction_for_the_hole's_images_already_included_eV": 2.52}}, {"line": "C 1s", "atom": "C7", "which_is": "C in Hhfac, bonded to 3 F and C", "atoms_like_it_with_itself": 1, "bond_lengths_ang": {"F": [1.33, 1.33, 1.35], "C": [1.55]}, "height_over_the_clean_face's_outermost_heavy_atom_ang": 2.5, "binding_energy_eV": {"r²SCAN": 297.79, "HSE06": 298.04, "PBEsol": 297.58}, "shifts": [{"from": "free Hhfac's C bonded to 3 F and C (the one at 298.76 eV in r²SCAN, 1.32, 1.34, 1.35 and 1.54 Å from its heavy neighbours)", "eV": {"r²SCAN": -0.97, "HSE06": -1.01, "PBEsol": -0.97}, "initial-state_part_in_r²SCAN_eV": 0.08, "final-state_part_in_r²SCAN_eV": -1.05}], "in_r²SCAN": {"bader_charge_without_and_with_the_hole_e": [1.86, 0.92], "species'_gain_of_bader_electrons_with_the_hole": 0.19, "correction_for_the_hole's_images_already_included_eV": 2.59}}, {"line": "C 1s", "atom": "C8", "which_is": "C in Hhfac, bonded to 3 F and C", "atoms_like_it_with_itself": 1, "bond_lengths_ang": {"F": [1.32, 1.32, 1.41], "C": [1.5]}, "height_over_the_clean_face's_outermost_heavy_atom_ang": 2.7, "doubt": "Its energy was slow to settle, probably as electrons drifted into a level that the hole pulls down. So every functional's value may include some or all of that transfer, and a measured line may be split, or lie higher. ", "binding_energy_eV": {"r²SCAN": 298.61, "HSE06": 298.94, "PBEsol": 298.32}, "shifts": [{"from": "free Hhfac's C bonded to 3 F and C (the one at 299.11 eV in r²SCAN, 1.34, 1.34, 1.34 and 1.52 Å from its heavy neighbours)", "eV": {"r²SCAN": -0.5, "HSE06": -0.42, "PBEsol": -0.57}, "initial-state_part_in_r²SCAN_eV": 0.68, "final-state_part_in_r²SCAN_eV": -1.18}], "in_r²SCAN": {"bader_charge_without_and_with_the_hole_e": [1.82, 0.82], "species'_gain_of_bader_electrons_with_the_hole": 0.19, "correction_for_the_hole's_images_already_included_eV": 2.59}}, {"line": "C 1s", "atom": "C9", "which_is": "C in Hhfac, bonded to H and 2 C", "atoms_like_it_with_itself": 1, "bond_lengths_ang": {"H": [1.08], "C": [1.33, 1.51]}, "height_over_the_clean_face's_outermost_heavy_atom_ang": 2.3, "binding_energy_eV": {"r²SCAN": 290.79, "HSE06": 290.93, "PBEsol": 290.79}, "shifts": [{"from": "free Hhfac's C bonded to H and 2 C", "eV": {"r²SCAN": -1.0, "HSE06": -0.91, "PBEsol": -1.02}, "initial-state_part_in_r²SCAN_eV": 0.37, "final-state_part_in_r²SCAN_eV": -1.37}], "in_r²SCAN": {"bader_charge_without_and_with_the_hole_e": [0.19, -1.16], "species'_gain_of_bader_electrons_with_the_hole": 0.26, "correction_for_the_hole's_images_already_included_eV": 2.51}}, {"line": "Ga 2p3/2", "atom": "Ga10", "which_is": "surface Ga bonded to 3 O, and to O of the species", "atoms_like_it_with_itself": 1, "bond_lengths_ang": {"O": [1.75, 1.84, 1.87], "species O": [2.02]}, "height_over_the_clean_face's_outermost_heavy_atom_ang": -0.2, "binding_energy_eV": {"r²SCAN": 1123.17, "HSE06": 1123.27, "PBEsol": 1122.98}, "shifts": [{"from": "the substrate's own line", "eV": {"r²SCAN": 0.06, "HSE06": 0.06, "PBEsol": 0.09}, "initial-state_part_in_r²SCAN_eV": 0.05, "final-state_part_in_r²SCAN_eV": 0.01}], "in_r²SCAN": {"bader_charge_without_and_with_the_hole_e": [1.87, 2.26], "correction_for_the_hole's_images_already_included_eV": 2.23}}, {"line": "Ga 2p3/2", "atom": "Ga11", "which_is": "surface Ga bonded to 3 O, and to O of the species", "atoms_like_it_with_itself": 1, "bond_lengths_ang": {"O": [1.81, 1.84, 1.93], "species O": [1.85]}, "height_over_the_clean_face's_outermost_heavy_atom_ang": 0.1, "binding_energy_eV": {"r²SCAN": 1123.58, "HSE06": 1123.68, "PBEsol": 1123.38}, "shifts": [{"from": "the substrate's own line", "eV": {"r²SCAN": 0.47, "HSE06": 0.47, "PBEsol": 0.48}, "initial-state_part_in_r²SCAN_eV": 0.41, "final-state_part_in_r²SCAN_eV": 0.06}], "in_r²SCAN": {"bader_charge_without_and_with_the_hole_e": [1.88, 2.26], "correction_for_the_hole's_images_already_included_eV": 2.25}}, {"line": "O 1s", "atom": "O12", "which_is": "surface O bonded to Ga, and to C of the species", "atoms_like_it_with_itself": 1, "bond_lengths_ang": {"Ga": [1.86], "species C": [1.38]}, "height_over_the_clean_face's_outermost_heavy_atom_ang": 0.4, "binding_energy_eV": {"r²SCAN": 537.57, "HSE06": 537.55, "PBEsol": 537.6}, "shifts": [{"from": "the substrate's own line", "eV": {"r²SCAN": 1.23, "HSE06": 1.26, "PBEsol": 1.18}, "initial-state_part_in_r²SCAN_eV": 0.86, "final-state_part_in_r²SCAN_eV": 0.37}], "in_r²SCAN": {"bader_charge_without_and_with_the_hole_e": [-1.22, -0.73], "correction_for_the_hole's_images_already_included_eV": 2.35}}, {"line": "Ga 2p3/2", "atom": "Ga13", "which_is": "surface Ga bonded to 5 O", "atoms_like_it_with_itself": 1, "bond_lengths_ang": {"O": [1.83, 1.9, 1.94, 2.01, 2.05]}, "height_over_the_clean_face's_outermost_heavy_atom_ang": -1.7, "binding_energy_eV": {"r²SCAN": 1123.14, "HSE06": 1123.26, "PBEsol": 1122.92}, "shifts": [{"from": "the substrate's own line", "eV": {"r²SCAN": 0.03, "HSE06": 0.04, "PBEsol": 0.02}, "initial-state_part_in_r²SCAN_eV": 0.02, "final-state_part_in_r²SCAN_eV": 0.01}], "in_r²SCAN": {"bader_charge_without_and_with_the_hole_e": [1.95, 2.33], "correction_for_the_hole's_images_already_included_eV": 2.12}}, {"line": "Ga 2p3/2", "atom": "Ga14", "which_is": "surface Ga bonded to 4 O", "atoms_like_it_with_itself": 1, "bond_lengths_ang": {"O": [1.83, 1.83, 1.85, 2.05]}, "height_over_the_clean_face's_outermost_heavy_atom_ang": -0.3, "binding_energy_eV": {"r²SCAN": 1123.54, "HSE06": 1123.67, "PBEsol": 1123.34}, "shifts": [{"from": "the substrate's own line", "eV": {"r²SCAN": 0.43, "HSE06": 0.45, "PBEsol": 0.44}, "initial-state_part_in_r²SCAN_eV": 0.44, "final-state_part_in_r²SCAN_eV": -0.01}], "in_r²SCAN": {"bader_charge_without_and_with_the_hole_e": [1.85, 2.2], "correction_for_the_hole's_images_already_included_eV": 2.18}}], "agreement_of_the_functionals": {"shifts_whose_sign_they_agree_on": 12, "shifts_whose_sign_they_disagree_on": 0, "other_shifts_within_0.1_eV_of_zero_in_one_or_more": 4, "their_mean_span": "0.06 eV, or 8% of the shifts' mean size"}, "clean_face's_top_atoms'_binding_energies_in_r²SCAN_eV": ["O bonded to 2 Ga, 0.0 Å deep: 535.48", "Ga bonded to 3 O, 0.4 Å deep: 1123.61", "O bonded to 3 Ga, 0.0 Å deep: 536.66", "Ga bonded to 4 O, 0.4 Å deep: 1123.31", "Ga bonded to 6 O, 1.5 Å deep: 1123.10", "O bonded to 4 Ga, 1.7 Å deep: 536.50", "Ga bonded to 4 O, 1.5 Å deep: 1122.93", "O bonded to 3 Ga, 1.7 Å deep: 536.18"], "structure": {"about": "In Å, with z along the outward normal. The atoms with lines are numbered, and the rest of the species and the slab's nearest atoms follow.", "cell_ang": [[11.595, 0.0, 0.0], [-2.913, 11.854, 0.0], [0.0, 0.0, 22.0]], "atoms": ["O1 0.00 0.00 0.00", "C2 -0.59 1.30 0.07", "F3 0.42 1.73 2.20", "F4 -4.52 1.02 1.66", "O5 -2.13 -1.08 0.06", "C6 -2.66 0.07 0.61", "C7 0.34 2.18 0.94", "C8 -4.06 -0.09 1.11", "C9 -1.95 1.18 0.71", "Ga10 -2.44 -1.95 -1.74", "Ga11 1.07 -0.39 -1.46", "O12 -0.63 1.83 -1.20", "Ga13 -2.56 1.20 -3.25", "Ga14 3.45 -1.59 -1.87", "F -4.19 -1.10 1.96", "F -4.94 -0.40 0.06", "F -0.16 3.44 0.98", "F 1.57 2.25 0.43", "H -2.38 2.06 1.16", "H -1.09 -0.82 0.05", "O -4.00 -2.73 -1.64", "O 2.75 0.28 -1.42", "O 3.70 -0.73 -3.46", "O -3.50 1.37 -1.68", "O 4.82 -2.80 -1.68", "O 0.35 -0.65 -3.13", "O -0.89 -2.94 -1.68", "O 1.73 -2.20 -1.59", "Ga -0.86 3.54 -1.90", "O -2.31 -0.72 -3.14", "O -3.75 1.23 -4.73", "O -2.25 3.18 -3.20", "O -1.10 1.38 -4.66", "Ga -5.13 0.79 -1.85", "O 0.41 3.32 -3.26", "Ga 0.58 -2.59 -3.14", "Ga -2.50 1.21 -6.18", "Ga 3.36 1.14 -3.08", "Ga -2.39 -1.70 -4.73", "Ga 3.42 -1.81 -4.88", "Ga -5.15 -2.52 -3.04", "O -6.65 1.67 -1.53", "O -2.32 -4.66 -3.36", "Ga -0.81 3.37 -4.79"]}, "run_times": ["the ground state of a slab in VASP, in PBEsol and then r²SCAN and then HSE06, with its answer to a field (135 atoms): 2,787 s on 16 vCPUs (AMD EPYC).", "a core hole of a slab in VASP, in PBEsol and then r²SCAN and then HSE06, 14 runs (135 atoms): 1,793 to 3,354 s each on 16 vCPUs (AMD EPYC, Intel Xeon)."]}